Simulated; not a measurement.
{"material": "amorphous SiO₂/largely crystalline HfO₂ with an oxide layer of 75% Sn and 25% W", "family": "dipole layers between amorphous silica and largely crystalline hafnia", "design": {"dopant": "Sn", "codopant": "W", "share": 25}, "added_cations_1e14_per_cm2": {"Sn": 5.44, "W": 1.81}, "method": "Learned potentials made this structure. NEP89 quenched the two films, and PET-MAD relaxed them, and then, with every mass set to 25 u, melted the middle of the stack at 5000 K, held it at 3200 K for 4.5 ps, cooled it to 1400 K in 9 ps and then to 100 K, and relaxed it. r²SCAN at 500 eV (PAW, Γ point, dipole correction) then relaxed it for up to 12 steps, towards 0.12 eV/Å. Atoms tagged 0 stayed where the potentials put them, and those tagged 2 moved as one body. The undoped stacks' and crystalline oxides' values were calculated beforehand in the DFT code, with the same PAW files. A threshold shift is the vacuum step of a blank, which is the same stack with a layer of HfO₂, less this stack's.", "check_against_measurements": "This method missed its check: for six elements, differences between mean shifts were 0.32 V off, where 0.25 was allowed and predicting no change gives 0.44. That supports a large change's direction, and not its size. The other quantities are unchecked. No measured shift was compared for Sn. No measured shift was compared for W.", "limits": "There is no silicon channel, gate metal or fixed charge, and the layer was put at the interface by hand. The potentials have no explicit long-range electrostatics. PET-MAD's energies favour large dipoles more than r²SCAN's do, so it probably exaggerates differences between layers. The slab's free faces can set its gap. The melt's height is fixed by an assumed volume for each oxide, which the added thickness mostly repeats.", "note": "This is one small glass. Its step scatters from glass to glass by 0.6 to 1.2 V, depending on the layer, so only the mean of many is a prediction. A state's shares are as the DFT code divides it among the atoms, and another division would give other shares.", "zero_of_the_shifts": "The blank only adds HfO₂ to HfO₂, which should shift nothing, yet its vacuum step lies 0.26 ± 0.05 V from that of the stack with no layer, for an unknown cause. So the zero of these shifts is unsure by about that much, and those from the blank were mostly more negative than the measured ones. This layer's mean shift is negative from the blank and positive from the stack with no layer, so the calculation doesn't show which way it moves a threshold.", "threshold_shift_of_all_cells_V": {"mean": -0.111, "standard_error": 0.076, "cells": 116, "mean_from_the_stack_with_no_layer": 0.153}, "r2SCAN": {"vacuum_step_hafnia_less_silica_eV": -1.586, "slab_gap_eV": 2.264, "highest_filled_state_shares": {"Si": 0.0, "O": 0.97, "Hf": 0.0, "Sn": 0.01, "W": 0.01}, "lowest_empty_state_shares": {"Si": 0.01, "O": 0.48, "Hf": 0.06, "Sn": 0.18, "W": 0.27}, "threshold_shift_V": -0.266, "largest_force_left_eV_per_angstrom": 0.096, "dopants": {"Sn": {"effective_coordination_number": 4.52, "oxygen_bond_angstrom": 2.023, "share_of_its_oxygens_on_Si": 0.48, "share_of_its_oxygens_on_Hf": 0.28}, "W": {"effective_coordination_number": 4.18, "oxygen_bond_angstrom": 1.809, "share_of_its_oxygens_on_Si": 0.0, "share_of_its_oxygens_on_Hf": 0.33}}, "Si_O_Si_bridges": 41, "oxygens_on_one_Si": 14, "O_O_bonds": 1}, "structure_from_the_learned_potentials": {"cell_angstrom": [10.5, 10.5, 29.0], "elements": "Si Si Si O O O O O Si O O O O O O O O O Si O Si O O O Si O O O O O Si O Si O O Si Si O Si Si Si O O O Si O O O Si O O Si O Si Si O O O O O O O O Si O O O Si Si O Si Si Hf O O Hf Hf O Hf O O O O O O Hf O Hf O Hf Hf O O Hf Hf O O O O Hf O O Hf O O O O Hf Hf Hf O Hf O O O O O Hf O O O O O Hf O Hf Hf O Hf O O O Hf O Hf O O O O O Hf O O O Sn O O Sn O O O O O O O O O O O O W Sn O Sn W O O Sn Sn O", "tags": "10100011001001011011010010101011010110001111011001101101000110010101100012212221222112122222121212221112112111221111212111212122111122222121112111111111111111111111111111", "positions_angstrom": [[6.501, 9.242, 10.43], [5.356, 6.507, 5.661], [5.571, 1.552, 9.029], [4.18, 5.397, 5.5], [1.628, 4.806, 5.428], [1.114, 8.47, 7.595], [4.952, 2.434, 10.243], [4.101, 4.139, 12.279], [8.049, 5.33, 5.872], [6.78, 2.412, 8.325], [2.482, 10.045, 15.281], [6.089, 2.103, 5.809], [2.906, 4.525, 7.724], [7.604, 0.519, 14.506], [0.042, 10.028, 5.796], [9.82, 1.569, 10.416], [4.787, 6.769, 12.311], [6.75, 5.894, 5.067], [2.817, 5.62, 8.927], [8.108, 8.91, 10.788], [1.043, 8.726, 6.002], [5.727, 8.096, 9.482], [2.514, 9.02, 5.443], [9.442, 9.755, 8.129], [0.558, 1.775, 9.337], [4.476, 9.098, 7.347], [5.808, 9.098, 11.896], [7.927, 3.803, 6.381], [5.871, 2.188, 12.701], [8.487, 1.21, 6.578], [0.28, 4.669, 10.123], [0.339, 9.158, 10.254], [0.017, 8.71, 8.752], [0.196, 4.797, 11.749], [3.513, 2.834, 5.787], [3.094, 10.458, 13.841], [9.678, 8.801, 11.397], [0.571, 7.324, 5.342], [4.574, 1.642, 6.16], [4.758, 7.742, 8.181], [3.745, 3.644, 16.339], [10.016, 9.899, 12.521], [6.189, 0.155, 9.675], [6.498, 4.325, 11.263], [0.358, 5.767, 5.781], [1.738, 1.038, 10.184], [10.152, 7.306, 11.887], [5.62, 6.753, 7.243], [9.351, 6.058, 8.307], [1.365, 5.8, 9.633], [9.274, 4.986, 9.522], [4.083, 9.208, 5.766], [3.852, 5.408, 10.156], [0.685, 6.193, 12.517], [9.804, 0.37, 7.0], [9.59, 7.433, 9.036], [4.896, 7.964, 5.042], [0.142, 5.61, 7.402], [4.504, 1.344, 7.765], [0.872, 3.372, 9.414], [2.285, 6.264, 12.177], [0.369, 1.413, 7.705], [4.37, 0.25, 5.342], [3.7, 5.622, 11.764], [9.456, 5.36, 5.046], [3.359, 9.135, 12.889], [3.315, 7.041, 8.347], [4.788, 8.35, 12.925], [5.34, 3.236, 11.623], [8.207, 6.273, 7.193], [3.06, 4.377, 6.101], [7.349, 2.369, 6.789], [6.349, 7.38, 18.452], [9.74, 4.972, 23.902], [6.243, 7.778, 23.958], [8.024, 9.896, 19.857], [0.993, 8.93, 23.527], [9.742, 10.221, 23.903], [7.991, 3.679, 23.531], [6.911, 7.61, 16.393], [0.992, 7.46, 22.136], [0.99, 4.935, 21.944], [2.74, 4.972, 23.898], [4.588, 0.452, 14.406], [2.902, 8.751, 19.707], [2.742, 1.096, 22.428], [9.881, 9.465, 15.744], [7.994, 8.928, 23.531], [6.239, 2.529, 23.958], [6.241, 1.092, 22.433], [0.991, 3.68, 23.526], [7.989, 2.208, 22.145], [9.616, 3.528, 20.079], [2.742, 6.346, 22.428], [7.864, 4.616, 19.827], [4.5, 10.185, 21.945], [9.727, 1.69, 16.451], [2.743, 7.782, 23.953], [4.497, 4.936, 21.946], [4.492, 3.679, 23.528], [2.802, 3.535, 19.934], [2.652, 6.048, 20.203], [1.007, 9.892, 19.878], [7.992, 7.459, 22.142], [7.365, 9.873, 15.362], [6.215, 8.769, 19.938], [7.991, 4.932, 21.948], [2.685, 7.185, 18.454], [9.672, 7.257, 18.741], [2.665, 2.041, 18.466], [4.494, 7.46, 22.14], [9.739, 1.093, 22.431], [10.364, 4.184, 15.604], [0.864, 3.064, 18.386], [1.281, 0.401, 18.036], [6.097, 3.51, 19.912], [7.991, 10.183, 21.948], [6.271, 1.969, 18.454], [6.241, 4.97, 23.905], [9.868, 0.798, 20.162], [2.808, 4.969, 16.192], [7.926, 3.267, 18.191], [0.99, 10.185, 21.944], [9.566, 2.109, 18.548], [9.745, 7.781, 23.954], [4.538, 9.997, 19.824], [4.495, 8.93, 23.529], [0.989, 2.208, 22.137], [0.952, 4.538, 19.841], [7.953, 0.759, 18.402], [6.276, 0.806, 20.279], [9.81, 6.012, 20.308], [6.243, 6.343, 22.432], [4.492, 2.21, 22.139], [9.741, 6.344, 22.43], [6.242, 10.22, 23.907], [2.743, 10.222, 23.897], [0.959, 5.862, 18.204], [2.74, 2.532, 23.952], [0.822, 8.464, 18.354], [4.487, 4.761, 19.756], [2.619, 0.754, 20.303], [9.742, 2.531, 23.956], [9.749, 8.75, 20.231], [1.157, 9.449, 16.543], [8.442, 7.556, 14.069], [5.237, 8.287, 14.463], [5.361, 9.711, 15.908], [4.904, 3.559, 15.233], [4.428, 0.982, 18.548], [7.817, 3.182, 14.758], [4.448, 3.592, 17.904], [2.229, 1.02, 13.038], [4.884, 8.932, 17.687], [10.262, 2.104, 13.521], [6.209, 6.057, 20.266], [2.098, 7.575, 16.446], [5.92, 1.203, 16.528], [0.588, 6.254, 14.1], [8.171, 8.575, 18.289], [9.528, 2.721, 15.021], [1.024, 5.857, 15.98], [7.958, 6.046, 18.434], [7.194, 6.064, 11.822], [8.503, 8.167, 15.657], [9.711, 6.967, 16.526], [2.816, 2.325, 16.492], [6.04, 2.026, 14.645], [0.594, 0.947, 11.904], [4.519, 6.328, 18.349]]}, "structure_after_r2SCAN": {"cell_angstrom": [10.5, 10.5, 29.0], "elements": "Si Si Si O O O O O Si O O O O O O O O O Si O Si O O O Si O O O O O Si O Si O O Si Si O Si Si Si O O O Si O O O Si O O Si O Si Si O O O O O O O O Si O O O Si Si O Si Si Hf O O Hf Hf O Hf O O O O O O Hf O Hf O Hf Hf O O Hf Hf O O O O Hf O O Hf O O O O Hf Hf Hf O Hf O O O O O Hf O O O O O Hf O Hf Hf O Hf O O O Hf O Hf O O O O O Hf O O O Sn O O Sn O O O O O O O O O O O O W Sn O Sn W O O Sn Sn O", "tags": "10100011001001011011010010101011010110001111011001101101000110010101100012212221222112122222121212221112112111221111212111212122111122222121112111111111111111111111111111", "positions_angstrom": [[6.448, 9.206, 10.435], [5.356, 6.507, 5.661], [5.575, 1.526, 9.012], [4.18, 5.397, 5.5], [1.628, 4.806, 5.428], [1.114, 8.47, 7.595], [4.899, 2.405, 10.18], [4.04, 3.983, 12.25], [8.049, 5.33, 5.872], [6.78, 2.412, 8.325], [2.365, 9.505, 15.17], [6.089, 2.103, 5.809], [2.906, 4.525, 7.724], [7.33, 0.058, 14.402], [0.042, 10.028, 5.796], [9.756, 1.516, 10.322], [4.731, 6.62, 12.149], [6.75, 5.894, 5.067], [2.793, 5.616, 8.909], [8.04, 8.819, 10.759], [1.043, 8.726, 6.002], [5.699, 8.067, 9.48], [2.514, 9.02, 5.443], [9.442, 9.755, 8.129], [0.544, 1.74, 9.319], [4.476, 9.098, 7.347], [5.712, 9.01, 11.878], [7.927, 3.803, 6.381], [5.712, 1.887, 12.582], [8.487, 1.21, 6.578], [0.266, 4.6, 10.044], [0.294, 9.112, 10.284], [0.017, 8.71, 8.752], [0.144, 4.622, 11.658], [3.513, 2.834, 5.787], [2.853, 10.109, 13.723], [9.593, 8.641, 11.366], [0.571, 7.324, 5.342], [4.574, 1.642, 6.16], [4.758, 7.742, 8.181], [3.447, 3.138, 16.164], [9.87, 9.719, 12.515], [6.177, 0.128, 9.679], [6.507, 4.119, 11.406], [0.358, 5.767, 5.781], [1.679, 0.971, 10.194], [10.107, 7.149, 11.814], [5.62, 6.753, 7.243], [9.351, 6.058, 8.307], [1.334, 5.774, 9.616], [9.255, 4.942, 9.472], [4.083, 9.208, 5.766], [3.793, 5.286, 10.128], [0.598, 5.995, 12.444], [9.804, 0.37, 7.0], [9.589, 7.428, 9.037], [4.896, 7.964, 5.042], [0.142, 5.61, 7.402], [4.504, 1.344, 7.765], [0.882, 3.325, 9.342], [2.218, 6.068, 12.211], [0.369, 1.413, 7.705], [4.37, 0.25, 5.342], [3.63, 5.455, 11.732], [9.456, 5.36, 5.046], [3.176, 8.895, 12.656], [3.315, 7.041, 8.347], [4.637, 8.169, 12.772], [5.281, 3.076, 11.616], [8.207, 6.273, 7.193], [3.06, 4.377, 6.101], [7.349, 2.369, 6.789], [6.018, 6.793, 18.186], [9.385, 4.311, 23.664], [5.888, 7.118, 23.719], [7.685, 9.281, 19.613], [0.639, 8.269, 23.288], [9.387, 9.561, 23.665], [7.636, 3.018, 23.293], [6.628, 6.983, 16.148], [0.637, 6.799, 21.898], [0.635, 4.274, 21.706], [2.386, 4.311, 23.66], [4.339, 0.119, 14.232], [2.573, 8.149, 19.471], [2.387, 0.435, 22.19], [9.614, 8.915, 15.527], [7.639, 8.268, 23.293], [5.884, 1.868, 23.72], [5.886, 0.432, 22.195], [0.636, 3.019, 23.288], [7.634, 1.547, 21.906], [9.271, 2.903, 19.865], [2.388, 5.685, 22.19], [7.538, 4.03, 19.594], [4.145, 9.524, 21.707], [9.466, 1.162, 16.235], [2.388, 7.121, 23.715], [4.142, 4.275, 21.708], [4.137, 3.019, 23.29], [2.466, 2.934, 19.699], [2.3, 5.432, 19.971], [0.667, 9.292, 19.635], [7.638, 6.798, 21.904], [7.06, 9.393, 15.251], [5.897, 8.142, 19.716], [7.636, 4.272, 21.71], [2.35, 6.591, 18.247], [9.329, 6.67, 18.498], [2.324, 1.454, 18.236], [4.139, 6.799, 21.902], [9.385, 0.433, 22.193], [10.042, 3.749, 15.507], [0.518, 2.467, 18.176], [0.989, -0.184, 17.79], [5.767, 2.912, 19.74], [7.636, 9.522, 21.71], [5.926, 1.414, 18.295], [5.886, 4.309, 23.667], [9.537, 0.172, 19.916], [2.487, 4.452, 16.079], [7.588, 2.695, 17.975], [0.635, 9.524, 21.706], [9.215, 1.517, 18.329], [9.39, 7.12, 23.716], [4.217, 9.384, 19.577], [4.14, 8.269, 23.291], [0.635, 1.548, 21.899], [0.603, 3.927, 19.609], [7.603, 0.188, 18.197], [5.92, 0.175, 20.055], [9.454, 5.384, 20.062], [5.888, 5.682, 22.194], [4.137, 1.549, 21.9], [9.386, 5.684, 22.192], [5.887, 9.559, 23.669], [2.388, 9.561, 23.658], [0.596, 5.295, 17.982], [2.385, 1.871, 23.714], [0.477, 7.897, 18.108], [4.157, 4.172, 19.531], [2.267, 0.138, 20.071], [9.387, 1.87, 23.717], [9.403, 8.124, 19.998], [0.894, 8.89, 16.298], [8.107, 7.088, 13.827], [4.939, 7.969, 14.334], [5.008, 9.35, 15.763], [4.613, 3.114, 15.071], [4.087, 0.407, 18.334], [7.516, 2.762, 14.719], [4.165, 3.046, 17.712], [1.914, 0.711, 13.098], [4.643, 8.43, 17.493], [9.946, 1.865, 13.33], [5.869, 5.44, 20.031], [1.836, 7.05, 16.25], [5.601, 0.764, 16.363], [0.349, 5.933, 14.002], [7.842, 8.013, 18.021], [9.227, 2.295, 14.89], [0.725, 5.364, 15.822], [7.619, 5.472, 18.204], [7.134, 5.957, 11.545], [8.169, 7.659, 15.444], [9.37, 6.436, 16.304], [2.525, 1.807, 16.28], [5.793, 1.613, 14.504], [0.417, 0.746, 11.805], [4.188, 5.776, 18.134]]}, "run_times": ["melt and quench of 2 cells with the learned potential PET-MAD, 64 runs (170 atoms): 2,104 to 5,144 s each on 4 vCPUs (AMD EPYC, Intel Xeon).", "r²SCAN relaxation, 128 runs (170 atoms): 124 to 938 s each on 16 vCPUs (AMD EPYC, Intel Xeon).", "HSE06 single point, 3 runs (170 atoms): 432 to 1,078 s each on 16 vCPUs (AMD EPYC, Intel Xeon)."]}